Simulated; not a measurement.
{"formula": "Ti3Au2Ga3", "space_group": "Immm", "property": "orbital make-up of the electronic states", "method": {"name": "r²SCAN, with Löwdin's projections of the states", "program": "our DFT code", "known_error": "In our tests on 61 crystals, our DFT code and VASP agreed within 0.05 eV on a centre and 1 point on a share nine times in ten, but another choice of orbitals often changes a share by 10 to 60% of itself, and typically moves a centre by 0.1 eV, or by 0.3 for an early metal's d and 0.7 for a metal's p."}, "notes": ["Our DFT code projects the states on free atoms' orbitals, made orthogonal by Löwdin's method, and our own script averages over energy, so counts and shares are approximate.", "A shell's centre is the mean energy of the middle 80% of its filled states, over all its element's atoms, and its marks are the means around their 10% and 90% points. Its count includes its share of the bonds, so a formally empty shell has one too.", "Energies are from the Fermi level, and states are counted down to −12 eV, or −17 for Ti 3d, Ga 4s and Ga 4p. A shell may have gaps between its marks, so its centre is a mean and needn't be a level. Weight in a distant band can pull a mark far out, and the centre too.", "Densities of states are of both spins, and are converged to about 5%, except beside narrow peaks and in dips. Those at the Fermi level are averaged over about 0.1 eV, so beside a steep edge they take in its tail.", "The rest of the states lies in shells that aren't named, such as most elements' outer s, or in no orbital, as between the atoms. Most metals' empty p shells aren't projected on, so their neighbours' counts and shares take in part of that weight.", "These states are calculated without spin–orbit coupling, which would split Au 5d."], "structure": {"cell": {"a": 3.739, "b": 4.166, "c": 16.623}, "sites": [["Ti", "2a", 0, 0, 0], ["Ti", "4j", 0.5, 0, 0.1273], ["Au", "4i", 0, 0, 0.2666], ["Ga", "2c", 0.5, 0.5, 0], ["Ga", "4j", 0.5, 0, 0.385]], "relaxed_in": "r²SCAN", "starting_structure": "a calculated one from the Alexandria database"}, "values": {"filled_shells": {"Ti 3d": {"electrons_per_atom": 2.9, "centre_eV": -1.48, "lower_mark_eV": -5.1, "upper_mark_eV": -0.3}, "Au 5d": {"electrons_per_atom": 9.6, "centre_eV": -5.27, "lower_mark_eV": -6.8, "upper_mark_eV": -3.5}, "Ga 4s": {"electrons_per_atom": 1.1, "centre_eV": -6.81, "lower_mark_eV": -9.7, "upper_mark_eV": -2.4}, "Ga 4p": {"electrons_per_atom": 2.5, "centre_eV": -3.41, "lower_mark_eV": -7.7, "upper_mark_eV": -0.9}}, "states_at_the_fermi_level_per_eV_per_atom": 0.57, "mean_states_per_eV_per_atom_in_ranges_from_the_fermi_level": {"−1.5 to 0 eV": 0.67, "−0.3 to 0 eV": 0.59, "0 to 0.3 eV": 0.47, "0 to 1.5 eV": 0.68}, "shares_at_the_fermi_level_percent": {"Ti 3d": 70, "Ga 4p": 13, "Au 5d": 6, "Ga 4s": 2, "the rest": 10}, "states_at_the_fermi_level_per_eV_per_atom_of_its_element": {"Ti 3d": 1.07, "Au 5d": 0.13, "Ga 4s": 0.032, "Ga 4p": 0.19}}, "ground_state": {"method": "r²SCAN", "program": "our DFT code", "energy_above_hull_meV_per_atom": 79, "magnetic_order": "none"}, "notes_on_the_results": {"notes": ["Within 1.5 eV of the Fermi level the density of states, per eV and atom and averaged over about 0.1 eV, is highest (1.12) at −0.45 eV. It stays above half of that from −0.68 to −0.12 eV. Within 1.5 eV of the Fermi level it is lowest (0.41) at +0.25 eV."]}, "run_times": {"this_property": ["Our DFT code, r²SCAN single point with density of states (8 atoms, 10×10×10 k-mesh, 18×18×18 k-mesh for the density of states): 48 s on 16 vCPUs (AMD EPYC)."]}}